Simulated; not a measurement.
{"formula": "YScAl4", "space_group": "F-43m", "property": "orbital make-up of the electronic states", "method": {"name": "r²SCAN, with Löwdin's projections of the states", "program": "our DFT code", "known_error": "In our tests on 61 crystals, our DFT code and VASP agreed within 0.05 eV on a centre and 1 point on a share nine times in ten, but another choice of orbitals often changes a share by 10 to 60% of itself, and typically moves a centre by 0.1 eV, or by 0.3 for an early metal's d and 0.7 for a metal's p."}, "notes": ["Our DFT code projects the states on free atoms' orbitals, made orthogonal by Löwdin's method, and our own script averages over energy, so counts and shares are approximate.", "A shell's centre is the mean energy of the middle 80% of its filled states, over all its element's atoms, and its marks are the means around their 10% and 90% points. Its count includes its share of the bonds, so a formally empty shell has one too.", "Energies are from the Fermi level, and states are counted down to −17 eV. A shell may have gaps between its marks, so its centre is a mean and needn't be a level. Weight in a distant band can pull a mark far out, and the centre too.", "Densities of states are of both spins, and are converged to about 5%, except beside narrow peaks and in dips. Those at the Fermi level are averaged over about 0.1 eV, so beside a steep edge they take in its tail.", "The rest of the states lies in shells that aren't named, such as most elements' outer s, or in no orbital, as between the atoms. Most metals' empty p shells aren't projected on, so their neighbours' counts and shares take in part of that weight.", "The d shells of Y and Sc are wide enough to take in part of the neighbours' states, so their weight in the filled states and at the Fermi level can be too high."], "structure": {"cell": {"a": 7.712}, "sites": [["Y", "4a", 0, 0, 0], ["Sc", "4c", 0.25, 0.25, 0.25], ["Al", "16e", 0.6248, 0.6248, 0.6248]], "relaxed_in": "r²SCAN", "starting_structure": "a calculated one from the Alexandria database"}, "values": {"filled_shells": {"Y 4d": {"electrons_per_atom": 2.3, "centre_eV": -1.9, "lower_mark_eV": -5.4, "upper_mark_eV": -0.2}, "Sc 3d": {"electrons_per_atom": 1.8, "centre_eV": -1.34, "lower_mark_eV": -4.2, "upper_mark_eV": -0.1}, "Al 3p": {"electrons_per_atom": 2.3, "centre_eV": -3.22, "lower_mark_eV": -7.3, "upper_mark_eV": -0.7}}, "states_at_the_fermi_level_per_eV_per_atom": 0.58, "mean_states_per_eV_per_atom_in_ranges_from_the_fermi_level": {"−1.5 to 0 eV": 0.53, "−0.3 to 0 eV": 0.69, "0 to 0.3 eV": 0.42, "0 to 1.5 eV": 0.5}, "shares_at_the_fermi_level_percent": {"Sc 3d": 31, "Al 3p": 30, "Y 4d": 28, "the rest": 11}, "states_at_the_fermi_level_per_eV_per_atom_of_its_element": {"Y 4d": 0.98, "Sc 3d": 1.06, "Al 3p": 0.26}}, "ground_state": {"method": "r²SCAN", "program": "our DFT code", "energy_above_hull_meV_per_atom": 11, "magnetic_order": "none"}, "notes_on_the_results": {"notes": ["Within 1.5 eV of the Fermi level the density of states, per eV and atom and averaged over about 0.1 eV, is highest (0.87) at +1.45 eV. Within 1.5 eV of the Fermi level it is lowest (0.26) at +0.50 eV."]}, "run_times": {"this_property": ["Our DFT code, r²SCAN single point with density of states (6 atoms, 8×8×8 k-mesh, 15×15×15 k-mesh for the density of states): 17 s on 4 vCPUs (AMD EPYC)."]}}